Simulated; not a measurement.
{"formula": "CoS2O6F2", "space_group": "P-3", "property": "lattice thermal conductivity", "of": {"temperature_K": 300}, "method": {"name": "the phonons' Boltzmann equation with three-phonon, four-phonon and isotope scattering but none by spins, and wave-like tunnelling between branches, on forces from r²SCAN+U+rVV10", "program": "The DFT code, and phono3py 4.13, with our own scripts for the force constants, the four-phonon rates and the isotopes' scattering", "known_error": "In our test of r²SCAN+rVV10 near 300 K on 14 crystals of layers or chains, and none of molecules, it was typically a factor of 1.4 from the measured value, and mostly too high. None of those was a metal or a magnet, or held hydrogen. Our first tests had four-phonon rates from the quartic constants alone. With this record's method, on r²SCAN's or r²SCAN+rVV10's forces from the DFT code, 68 crystals' conductivities near 300 K lay a median of 12% above their measured values, and missed them by a factor of 1.3 on average. Most of those have no molecular ion."}, "notes": ["The crystal is taken as perfectly ordered, and any mixing of its elements on one kind of site, as in a solid solution, would usually lower the conductivity, and greatly if their masses differ widely.", "The conductivity is a mean over directions, for the perfect lattice as it is at 0 K, whether or not that survives to this temperature.", "The force constants were fitted to the forces in 128 randomly displaced supercells, with Born charges found by perturbation theory with PBEsol+U, on the crystal as relaxed in that, with a U of 3.32 eV on Co.", "Across weak bonds the value is the least sure: in three layered crystals, other random supercells moved it by 11 to 24%, and the ratio of the best direction to the worst by up to 37%.", "The forces are those of the ferromagnetic state that was calculated, at 0 K. Heat that the spins carry is left out, and so is their scattering of phonons. That scattering would lower the lattice's part, above all where the spins are disordered. In our test at 300 K, MnF₂, MnO and MnTe, and NiO and Fe₂O₃ with a U, came out at 0.7 to 1.4 times their measured conductivities, but Cr₂O₃ at 3.4 times.", "The strongest bonds set the cubic forces' share, which says little of a loosely held atom.", "The carriers' medians are weighted by the heat that each mode carries, and that of the free path needn't be the product of the other two. These medians follow whichever modes still carry the heat, so more scattering can raise them.", "The carriers' speed along a direction is only its part that way, and the figures that name no direction are of the mean.", "Branches are counted from the lowest at each wavevector.", "The phonons' mesh has 847 wavevectors, and a listed mode's share of the heat is that of all its equivalent wavevectors together. The modes nearest Γ also stand for the longer waves that the mesh misses, so their shares, and those of the lowest frequencies, depend on the mesh.", "Tunnelling between branches is in the conductivity, and is left out of the shares of the heat and of the medians.", "The heat capacity and the diffusivity too are the vibrations' alone.", "Wavevectors q are in the reciprocal axes of the conventional cell.", "The remaining notes are on the crystal's structure and ground state.", "In our tests on oxides, the gap in r²SCAN with a U missed measured ones by 0.5 eV on average, and was about as often too wide as too narrow.", "r²SCAN+U+rVV10 can choose the wrong magnetic order, or give one to a crystal that really has none."], "caution": "The crystal's structure or ground state is in some doubt; see the notes after the results.", "values": {"conductivity_W_per_m_K": 2.5, "conductivity_by_axis_W_per_m_K": {"a": 3.2, "b": 3.2, "c": 0.92}, "isotopically_pure_conductivity_W_per_m_K": 2.5, "conductivity_in_100_nm_grains_W_per_m_K": 2.0, "conductivity_by_axis_within_one_100_nm_grain_W_per_m_K": {"a": 2.7, "b": 2.7, "c": 0.76}, "frequency_below_which_heat_is_carried_in_100_nm_grains_cm-1": {"50%": 64, "90%": 211}, "percent_of_heat_by_the_lowest_three_branches_in_100_nm_grains": 75, "lattice_thermal_diffusivity_mm2_per_s": 1.2, "isochoric_heat_capacity_MJ_per_m3_K": 2.1, "heat_carriers": {"median_free_path_nm": 12, "median_speed_km_per_s": 2.3, "median_lifetime_ps": 4.6, "percent_of_heat_capacity_that_carries_half_the_heat": 1.9}, "heat_carriers_along_the_best_direction": {"median_speed_km_per_s": 1.9, "median_lifetime_ps": 4.4, "percent_of_heat_capacity_that_carries_half_the_heat": 1.2}, "heat_carriers_along_the_worst_direction": {"median_speed_km_per_s": 1.2, "median_lifetime_ps": 9.0, "percent_of_heat_capacity_that_carries_half_the_heat": 0.47}, "frequency_below_which_heat_is_carried_cm-1": {"50%": 58, "90%": 179}, "percent_of_heat_by_frequency_cm-1": {"0 to 50": 42, "50 to 100": 36, "100 to 150": 8, "150 to 200": 5, "200 to 250": 4, "250 to 300": 2, "over 300": 3}, "percent_of_heat_by_branch": {"1": 18, "2": 34, "3": 28, "4": 2, "5": 2, "6": 1, "7 to 33": 16}, "modes_that_carry_the_most_heat": [{"branch": 3, "at": "q = (1/11, 0, 0)", "equivalent_wavevectors": 6, "frequency_cm-1": 32, "speed_km_per_s": 4.5, "lifetime_ps": 20, "percent_of_heat": 6.8}, {"branch": 2, "at": "q = (1/11, 0, 0)", "equivalent_wavevectors": 6, "frequency_cm-1": 21, "speed_km_per_s": 3.1, "lifetime_ps": 34, "percent_of_heat": 5.2}, {"branch": 1, "at": "q = (1/11, 0, 0)", "equivalent_wavevectors": 6, "frequency_cm-1": 17, "speed_km_per_s": 2.5, "lifetime_ps": 22, "percent_of_heat": 2.2}, {"branch": 2, "at": "q = (0, 1/11, 1/7)", "equivalent_wavevectors": 6, "frequency_cm-1": 23, "speed_km_per_s": 2.3, "lifetime_ps": 25, "percent_of_heat": 2.0}, {"branch": 3, "at": "q = (1/11, 0, 1/7)", "equivalent_wavevectors": 6, "frequency_cm-1": 35, "speed_km_per_s": 3.5, "lifetime_ps": 9.9, "percent_of_heat": 1.8}, {"branch": 1, "at": "q = (1/11, 0, 1/7)", "equivalent_wavevectors": 6, "frequency_cm-1": 23, "speed_km_per_s": 2.3, "lifetime_ps": 21, "percent_of_heat": 1.6}, {"branch": 3, "at": "q = (0, 1/11, 1/7)", "equivalent_wavevectors": 6, "frequency_cm-1": 41, "speed_km_per_s": 4.0, "lifetime_ps": 6.2, "percent_of_heat": 1.5}, {"branch": 3, "at": "q = (1/11, 1/11, 0)", "equivalent_wavevectors": 6, "frequency_cm-1": 53, "speed_km_per_s": 4.0, "lifetime_ps": 7.2, "percent_of_heat": 1.5}], "heat_capacity_weighted_anharmonic_linewidth_percent_of_frequency": 2.4, "cubic_forces_at_classical_thermal_displacements_percent_of_harmonic": 13, "four_phonon_percent_of_heat_carrying_phonons_scattering": 10, "tunnelling_percent_of_conductivity": 8}, "structure": {"cell": {"a": 4.958, "c": 6.661}, "sites": [["Co", "1a", 0, 0, 0], ["S", "2d", "1/3", "2/3", 0.2318], ["O", "6g", 0.0652, 0.3692, 0.1812], ["F", "2d", "1/3", "2/3", 0.4655]], "relaxed_in": "r²SCAN+U+rVV10 (U = 2.3 eV on Co)", "starting_structure": "a guess, made by putting other elements into another crystal's structure, and relaxing or resizing it with learned potentials"}, "ground_state": {"method": "r²SCAN+U+rVV10", "program": "dft", "energy_above_hull_meV_per_atom": 0, "magnetic_order": "ferromagnetic", "kind_of_order_is_decided_in_this_method": false}, "notes_on_the_results": {"notes": ["The isotopes' scattering is by Tamura's formula, with each atom's density of modes from our own sum over 30,303 wavevectors, in place of phono3py's widths.", "The four-phonon rates are our own sum of the golden rule. Beside the quartic constants, their amplitude has the cubic ones in second order, which cancel much of the quartic term where stiff bonds swing.", "Resonances, which the three-phonon rates already count, are subtracted from the four-phonon ones, and a rate that then falls below zero is set to zero.", "The conductivity would be 10% higher without four-phonon scattering, and 2% lower in the relaxation-time approximation.", "Our own correction for the longest sound waves, which phono3py's mesh samples poorly, gives 10% of the conductivity.", "The grains' walls are taken to scatter every phonon. The conductivity in grains includes 0.20 W/(m K) of tunnelling, which was calculated again with the walls' scattering added to the modes' widths. The values by axis within one grain include tunnelling.", "Tunnelling isn't calculated again for the mean values without four-phonon scattering and with one isotope of each element, but is held at 0.20 W/(m K).", "By the fitted force constants, the lowest optical mode at Γ is 110 cm⁻¹, with 58% of its kinetic energy on O, 23% on F and 19% on S; and the lowest mode of the waves that double the cell, at A, is 40 cm⁻¹, moving the atoms mostly perpendicular to c, with 43% of its kinetic energy on O, 25% on S and 24% on Co. Under 40 cm⁻¹ the fit can be off by tens of cm⁻¹, and can hide a weak instability. A mode can be low because its atoms are heavy, so these shares needn't show which atom is held most loosely.", "A separate calculation of its harmonic spectrum, by frozen waves, found no imaginary mode at its own wavevectors.", "The remaining notes are on the crystal's structure and ground state.", "The magnetic order is undecided, since the lowest states are too close to rank with confidence."]}, "run_times": {"this_property": ["Drawing of randomly displaced supercells: 2 s on 4 vCPUs (AMD EPYC).", "r²SCAN+U+rVV10 single point, 124 runs (spin-polarised): from 10 s (33 atoms, 2×2×2 k-mesh) to 57 s (44 atoms, 2×2×2 k-mesh) on 16 vCPUs, summing to 42 min.", "r²SCAN+U+rVV10 single point, 8 runs (33 atoms, 6 k-points, spin-polarised): 26 to 40 s each on 4 vCPUs (AMD EPYC), summing to 4.0 min.", "PBEsol+U single point, 4 runs (11 atoms, spin-polarised): from 6 s (36 k-points, light settings) to 7 s (81 k-points) on 4 vCPUs (AMD EPYC), summing to 26 s.", "PBEsol+U search for the lowest filling of the orbitals, 2 runs (11 atoms, 18 k-points, spin-polarised, light settings): 4 to 9 s each on 4 vCPUs (AMD EPYC).", "PBEsol+U relaxation, 2 runs (11 atoms, spin-polarised): 10 s (75 k-points, 2 steps) and 33 s (81 k-points, 15 steps) on 4 vCPUs (AMD EPYC).", "PBEsol+U relaxation (11 atoms, 288 k-points, spin-polarised, 2 steps): 12 s on 16 vCPUs (AMD EPYC).", "PBEsol+U single point with band energies (11 atoms, 288 k-points, bands at 72 k-points, spin-polarised): 10 s on 16 vCPUs (AMD EPYC).", "PBEsol+U single point with band energies (11 atoms, 288 k-points, bands at 14 k-points, spin-polarised): 17 s on 4 vCPUs (AMD EPYC).", "PBEsol+U DFPT permittivity and Born charges with their ground state (11 atoms, 75 k-points, further k-points of its own for the field's response, spin-polarised): 44 s on 16 vCPUs (AMD EPYC).", "phono3py and our own script, phonon Boltzmann transport with three-phonon scattering and randomly sampled four-phonon processes, after a fit of force constants to given forces (11 atoms, 847 three-phonon q-points): 15 min on 16 vCPUs (AMD EPYC).", "Together these used 16 vCPU-hours."]}}